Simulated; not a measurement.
{"formula": "CrSnVO6", "space_group": "P4_2nm", "property": "band gap and magnetic moments under pressure", "method": {"name": "r²SCAN+U (U = 1 eV on Cr and 1 eV on V), from cells of slightly less and more volume with the shape and atoms relaxed, at 0 K", "program": "dft", "known_error": "In our tests of r²SCAN on nine mostly stiff crystals without moments, the gap's dE/d ln V was on average 1.0 eV from the measured one and its dE/dP 7 meV per GPa, though a soft crystal's error per GPa can be many times that, and those tests say nothing of a magnet's slopes."}, "notes": ["The slopes leave out spin–orbit coupling, which can change them.", "The remaining notes are on the crystal's structure and ground state.", "In our tests on oxides, the gap in r²SCAN with a U missed measured ones by 0.5 eV on average, and was about as often too wide as too narrow.", "r²SCAN+U can choose the wrong magnetic order, or give one to a crystal that really has none."], "structure": {"cell": {"a": 4.593, "c": 8.989}, "sites": [["Cr", "2a", 0, 0, 0], ["Sn", "2a", 0, 0, 0.3316], ["V", "2a", 0, 0, 0.6664], ["O", "4c", 0.1848, 0.1848, 0.8247], ["O", "4c", 0.1958, 0.1958, 0.512], ["O", "4c", 0.2062, 0.2062, 0.1607]], "relaxed_in": "r²SCAN+U (U = 1 eV on Cr and 1 eV on V)", "starting_structure": "a calculated one from the Alexandria database"}, "values": {"gap_slope_with_pressure_meV_per_GPa": -9.4, "gap_slope_with_log_volume_eV": 2.03, "least_direct_gap_slope_with_log_volume_eV": 2.03, "log_moment_slope_with_log_volume": 0.28, "hydrostatic_bulk_modulus_GPa": 217}, "ground_state": {"method": "r²SCAN+U", "program": "dft", "energy_above_hull_meV_per_atom": 92, "band_gap_eV": 0.79, "band_gap_with_spin_orbit_eV": 0.79, "magnetic_order": "antiferromagnetic"}, "notes_on_the_results": {"notes": ["With 2% less and more volume (steps of 0.02 in ln V), and the shape and atoms relaxed, in the same magnetic order, the pressure changes by +4.57 and −4.11 GPa, which is a bulk modulus of 217 GPa. Each 1% of volume changes a by 0.40% and c by 0.20%.", "The r²SCAN+U gap changes by −41 meV when squeezed and by +41 meV when stretched, so dE/d ln V is 2.03 eV and dE/dP is −9.4 meV per GPa.", "The gap stays direct, so the least direct gap has nearly the same slope.", "The integral of the spin density's size, which is 0.35 μB per atom, changes by −0.54% when squeezed and by +0.57% when stretched, so d ln m/d ln V is 0.28."]}, "run_times": {"this_property": ["r²SCAN+U relaxation in a fixed cell, 5 runs (36 atoms, 147 k-points, spin-polarised): from 43 s (4 steps) to 76 s (6 steps) on 16 vCPUs (AMD EPYC), summing to 5.1 min.", "r²SCAN+U single point with band energies, 3 runs (36 atoms, 147 k-points, bands at 31 k-points, spin-polarised): 40 to 49 s each on 16 vCPUs (AMD EPYC), summing to 2.2 min.", "Together these used 1.9 vCPU-hours."]}}